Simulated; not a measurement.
{"step": "MoF6* → MoF5* + F*", "covered_by": "Zn*, 16 in the cell, or 14.3 a nm²", "face": "Mo(110)", "about": "Part of a network of reactions for the thermal atomic layer deposition of Mo on itself. The slab was cut from the crystal at rev-vdW-DF2's lattice (a = 3.149 Å), and is 6.7 Å thick, with its lowest 50% of atoms held. In rev-vdW-DF2's tests of this slab with Cl, CO and an adatom, a finer k-mesh than the energies' moved an energy of adsorption by up to 0.03 eV (1.5%), a wider cell (where the site was the same) by 0.02 eV (0.8%), and more held layers by 0.02 eV (0.9%), where the percentages are of those energies' mean size. ", "method": "Plane-wave PAW DFT in our DFT code. rev-vdW-DF2 made the structures and vibrations, from starts that learned potentials proposed, and r²SCAN+rVV10, optB88-vdW and RPBE are single points on those structures. optB88-vdW is close kin to rev-vdW-DF2, so their agreement shows little. RPBE has no dispersion, so it binds large fragments too weakly, to the slab and to each other. A star marks what is adsorbed. Energies are electronic, with no zero-point energy unless they say so. PET-MAD ran with D3 dispersion. The slab is Mo64, with its lowest 32 atoms held, in a cell of 1.12 nm² by 27.5 Å, with a dipole correction. Its k-mesh is 2×2 shifted for structures and 3×3 for energies, which are extrapolated from a Gaussian smearing of 0.2 eV. Each energy had a search for lower electronic states. rev-vdW-DF2's also tested for a magnet, and the other methods have spin only where it found one. In a bond or a structure the slab's atoms are marked (s) and the layer's (l), and z is from the slab's highest atom under the layer alone. Atoms count as bonded within 1.22 times the sum of their covalent radii plus 0.1 Å, and hollows of different stacking aren't told apart. Wavenumbers are with the slab held still, so by the reduced mass the stretch of a bond to one of its atoms is too low, by up to about half where that atom is much the lighter. The layer is held still too, so the stretch of a heavy atom's bond to one of its light atoms can be several times too low. The layer serves as the surface. Its atoms stay near their places in the lowest arrangement found in which all touch the slab, and none of the slab's moves by over about 1.8 Å. Each energy is taken against that layer alone. Whatever the equation names is added to the whole layer. Whether such a layer would form, or last at a process's temperature, isn't tested here. Each reactant and product is at its lowest found, in a cell of its own with the whole layer. But MoF6* was sought by landing the free molecule, so a lower form may lie behind a barrier. A path may pass through such a form, and the values still count from the given one.", "the_layer_alone_in_rev-vdW-DF2": {"copies_by_their_bonds": {"Zn to 4 Mo": 16}, "contacts_of_bonding_length_between_copies": {"Zn–Zn": 32}}, "search": "The learned potential PET-MAD began 18 scans and 40 guesses with the bonds half made, and refined the lowest. DFT tried 3 of its lowest paths, and a lower one may exist. Moves between sites are taken to be faster than the step.", "known_errors": ["Against 15 barriers of small molecules on Ru, Rh, Ir and NiAl, derived from measurements (three are those of functionals that match molecular beams, one of them RPBE), the mean absolute error was 0.41 eV (46% of the mean size) in rev-vdW-DF2, 0.50 (55%) in r²SCAN+rVV10, 0.35 (39%) in optB88-vdW and 0.16 (18%) in RPBE. On average rev-vdW-DF2 put the 7 from the gas 0.56 eV (77%) too low, the 5 splittings on the surface 0.29 eV (31%) too low and the 3 recombinations 0.28 eV (22%) too high. In rev-vdW-DF2, 29 differences between them of over 0.2 eV (0.87 on average) were 58% off, and 86% had the right sign. So rev-vdW-DF2 missed our pass mark (0.2 eV and 25%, with differences under 50% off and 85% right in sign). RPBE met it. Trends between faces are barely tested. No measured case had a halogen, a precursor or a large ligand, or was on Mo or a silicide.", "In all 26 whole reactions that were checked against tabulated enthalpies (of metal halides, carbonyls and RuO₄), all four methods put the way from the gaseous precursor to the film too far uphill, by a mean 1.6 to 1.9 eV a molecule (47% to 57% of the mean size). Their spread doesn't show this error, and how it's shared among the steps is unknown.", "That check is of clean faces. Among spectators only two values were checked, water's binding among O on Ru and CO's barrier to burning among O on Rh (with 0.44 of a layer, against the measured 0.5), and the mean absolute error was 0.18 eV (20% of the mean size) in rev-vdW-DF2, 0.33 (37%) in r²SCAN+rVV10, 0.18 (21%) in optB88-vdW and 0.27 (30%) in RPBE. These are too few for a pass.", "A lower arrangement may exist. A fragment that is no step's reactant has seldom had such a start.", "Of 161 random states and tops on covered faces, a search twice as long from another seed found one lower by over 0.1 eV for 29 (18%), by 1.12 eV at most, and only a higher one for 25. It found one for 1 of the 2 that had none.", "In 14 random cases with no spin in the narrower cells, VASP's r²SCAN+rVV10 gave the saddles' heights over their two ends within 0.008 eV of this program's on average (1.0% of their mean size), and 0.04 eV at worst."], "outcome": "The top is a saddle that was converged on DFT's forces, with a negative curvature along its mode. DFT relaxations from its two sides gave the structures before and after it. Those could stop at 0.05 eV/Å, so either may be a shelf and no true minimum. It's the highest point of a path of several stages, not all of which DFT followed.", "top_above_the_reactants_eV": {"covered": {"rev-vdW-DF2": 0.84, "r²SCAN+rVV10": 0.79, "optB88-vdW": 0.8, "RPBE": 1.1, "range": "0.31 eV, 35% of their mean size (0.05 eV without RPBE)"}, "clean": {"r²SCAN+rVV10": 0.56, "optB88-vdW": 0.61, "RPBE": 0.3}}, "top_above_the_free_molecule_eV": {"covered": {"rev-vdW-DF2": -0.76, "r²SCAN+rVV10": -1.58, "optB88-vdW": -1.02, "RPBE": 0.25, "range": "1.83 eV, 203% of their mean size (0.82 eV without RPBE)", "signs": "differ, but only by RPBE's"}, "clean": {"r²SCAN+rVV10": -2.82, "optB88-vdW": -2.2, "RPBE": -1.16}}, "rise_of_the_top_from_the_clean_face_eV": {"r²SCAN+rVV10": 1.24, "RPBE": 1.41, "signs": "agree"}, "rates": {"about": "By transition-state theory, at kT/h over the highest in free energy of the top and the two sides, with no tunnelling, diffusion or count of equivalent paths. Where two fragments meet, a constant is per site, and is to be multiplied by both coverages. The adsorbate's atoms vibrate harmonically on a rigid slab, with imaginary modes and those under 50 cm⁻¹ raised to that, which understates the entropy of what is loosely bound. They leave out the layer's own vibrations and the entropy of its arrangements. The products apart have no energy here, so no rise to them is counted.", "°C": [200, 300, 400], "forward": {"rev-vdW-DF2_zero_point_change_to_the_top_eV": -0.01, "rev-vdW-DF2_prefactor_over_the_top_at_300_°C_per_s": "6.9e+11", "log10_rate_constant_per_s": {"rev-vdW-DF2": [3.0, 4.6, 5.6], "r²SCAN+rVV10": [3.5, 5.0, 6.0], "optB88-vdW": [3.4, 4.9, 5.9], "RPBE": [0.2, 2.2, 3.7], "range": [3.3, 2.8, 2.3], "range_without_RPBE": [0.5, 0.4, 0.4]}}, "from_the_gas": {"about": "Of an ideal gas that is trapped at every collision, and then either leaves or takes this step, on 15 sites a nm².", "collisions_per_site_and_s_at_10_Pa": [5600.0, 5100.0, 4700.0], "log10_chance_per_collision": {"rev-vdW-DF2": [0.0, 0.0, 0.0], "r²SCAN+rVV10": [0.0, 0.0, 0.0], "optB88-vdW": [0.0, 0.0, 0.0], "RPBE": [-5.6, -5.0, -4.5], "range": [5.6, 5.0, 4.5], "range_without_RPBE": [0.0, 0.0, 0.0]}}}, "in_rev-vdW-DF2": {"apart": {"MoF6*": "F to 1 Zn (×3)", "MoF5*": "Mo to 2 Zn; F to 1 Zn (×4)"}, "along_the_path": {"before": {"eV_against_the_top_on_the_structures_mesh": -0.09, "parting_Mo1–F6_Å": 2.15, "bonded": "Mo to 1 Zn; F to 2 Zn; F to 1 Zn (×2)"}, "top": {"eV_against_the_top_on_the_structures_mesh": 0.0, "parting_Mo1–F6_Å": 2.68, "bonded": "Mo to 1 Zn; F to 2 Zn (×2); F to 1 Zn"}, "after": {"eV_against_the_top_on_the_structures_mesh": -0.12, "parting_Mo1–F6_Å": 3.74, "bonded": "Mo to 1 Zn; F to 2 Zn (×2); F to 1 Zn"}}, "at_the_top": {"bonds_to_the_slab_Å": {"Mo1–Zn(l)": [2.68], "F4–Zn(l)": [2.16, 2.18], "F6–Zn(l)": [2.08, 2.09], "F7–Zn(l)": [2.02]}, "own_bonds_Å": {"Mo1–F2": 1.84, "Mo1–F3": 1.87, "Mo1–F4": 2.19, "Mo1–F5": 1.86, "Mo1–F7": 2.08}, "bader_charge_e": -1.66, "bader_charges_e": {"Mo1": 2.24, "F2": -0.57, "F3": -0.55, "F4": -0.74, "F5": -0.58, "F6": -0.74, "F7": -0.72}, "work_function_eV": {"the_layer_alone": 4.59, "with_it": 5.58}, "moment_of_the_cell_μB": 0.94, "wavenumbers_cm-1": "76i 42 57 63 89 100 124 147 160 183 193 217 231 264 304 318 333 365 620 638 665"}}, "notes": ["MoF6* is taken as it lands from the gas, with no full bond from its Mo to the slab. A form with one may be much lower, and may be the one in which it lands on another face.", "On the clean face, the saddle's mode hardly changes the reacting Mo–F distance, so it's mainly another motion, such as a turn, a slide or an approach to the slab.", "The two faces' tops are bound in unlike ways, so their difference includes a change of path."], "doubts": ["Some of these results are doubtful; see the notes after them."], "notes_on_the_results": {"doubts": ["In rev-vdW-DF2 4 of 5 starts of MoF5* on the clean face didn't stay as they were. The lowest of those became MoF4* + F*, 0.76 eV below the given state, which may be short-lived.", "On PET-MAD 55 of 64 starts of MoF5* on the clean face broke up, so it may split as it lands. Its state is only the lowest that stayed whole."]}, "run_times": ["a search for a fragment's layers with the learned potential PET-MAD (89 atoms): 1,170 s on 16 vCPUs (AMD EPYC).", "anneals by molecular dynamics, and relaxations with a learned potential, and not DFT (80 atoms): 114 s on one shared H100.", "relaxations with a learned potential, and not DFT (80 atoms): 1 s on one shared H100.", "rev-vdW-DF2 relaxation of a slab in our DFT code (80 atoms): 41 s on 16 vCPUs (AMD EPYC).", "rev-vdW-DF2 single point on a slab in our DFT code, with a search for lower electronic states, 4 runs (80 to 87 atoms): 30 to 2,278 s each on 16 vCPUs (AMD EPYC, Intel Xeon).", "a search for a fragment's poses with the learned potential PET-MAD (87 atoms): 652 s on 16 vCPUs (AMD EPYC).", "a search for a step's saddles with the learned potential PET-MAD (87 atoms): 2,358 s on 16 vCPUs (AMD EPYC).", "rev-vdW-DF2 search for a saddle and its ends in our DFT code, with the learned potential PET-MAD choosing the steps (87 atoms): 8,336 s on 16 vCPUs (Intel Xeon).", "r²SCAN+rVV10 single point on a slab in our DFT code, with a search for lower electronic states, 2 runs (80 to 87 atoms): 274 to 986 s each on 16 vCPUs (AMD EPYC, Intel Xeon).", "optB88-vdW single point on a slab in our DFT code, with a search for lower electronic states, 2 runs (80 to 87 atoms): 66 to 524 s each on 16 vCPUs (AMD EPYC).", "RPBE single point on a slab in our DFT code, with a search for lower electronic states, 2 runs (80 to 87 atoms): 69 to 561 s each on 16 vCPUs (AMD EPYC, Intel Xeon).", "rev-vdW-DF2 force constants of an adsorbate by finite differences in our DFT code, 2 runs (87 atoms): 1,427 to 1,448 s each on 16 vCPUs (AMD EPYC, Intel Xeon)."]}